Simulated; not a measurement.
{"formula": "Be2B", "space_group": "Fm-3m", "property": "the elastic constants, and the bulk, shear and Young's moduli", "method": {"name": "small strains, starting from the crystal as relaxed in r²SCAN", "program": "our DFT code", "run_in": "r²SCAN", "as_run": ["Our DFT code strained the relaxed crystal, in r²SCAN."], "in_general": "The cell is strained slightly along each independent direction, its atoms are relaxed, and the elastic constants are read from the stresses, in the ground state's own method and magnetic order. The moduli are Hill's means for a dense polycrystal at 0 K. They say how a perfect crystal gives at first, and nothing of when it yields or breaks. Our DFT code, VASP or ABINIT gives the forces and stresses, and our own scripts fit the constants to them. Outside our DFT code they also relax the atoms, and they correct VASP's stress for its cutoff."}, "notes": ["Our DFT code strained the relaxed crystal, in r²SCAN."], "values": {"bulk_modulus_in_GPa": 148, "shear_modulus_in_GPa": 120, "Young's_modulus_in_GPa": 283}, "structure": {"cell": {"a": 4.571}, "sites": [["Be", "8c", 0.25, 0.25, 0.25], ["B", "4a", 0, 0, 0]], "relaxed_in": "r²SCAN", "starting_structure": "a measured one from the Crystallography Open Database"}, "notes_on_the_results": {"notes": ["Elastic constants in GPa (atoms relaxed under strains of about 2%): C₁₁ = 271, C₁₂ = 86.6, C₄₄ = 143.", "A polycrystal, by Hill's mean: bulk modulus 148 GPa, shear modulus 120 GPa, Young's modulus 283 GPa, Poisson's ratio 0.18."]}, "run_times": {"this_calculation": ["Our DFT code, r²SCAN relaxation in a fixed cell for the elastic constants, 2 runs (3 atoms, 23×23×23 k-mesh, 3 steps): 10 to 14 s each on 16 vCPUs."]}}